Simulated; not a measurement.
{"subject": "A step of wet etching: the Si–O bond of Si(OH)₂–O in the ring Si(OH)₂O(SiH₂O), attacked in water by HO₂⁻, keeping its O–O bond, with 3 further water molecules", "context": "The cluster is a free molecule that stands for one site of strained SiO₂, with no lattice to hold it. The etchant is met in the SC-1 clean. Clusters and etchants are crossed systematically, so this needn't be a workable etch, and one step's rate isn't a film's etch rate.", "cluster_smiles": "O[Si:1]1(O)O[SiH2][O:2]1", "etchant_smiles": "[O-:3]O", "numbered_atoms": "1 is the centre, 2 leaves it, and 3 or an atom like it attacks. Protons on N, O, S and halogens are free to move, so the names are of the starting forms.", "total_charge": -1, "method": {"search": "A learned potential (OrbMol-v2), with a correction for the solvent that we fitted to DFT, searched at random for the complexes, intermediates and saddles, with protons passing directly or by way of the other molecules. It kept only paths on which the named etchant breaks the named bond, though a water may bind the centre too, and which leave the cluster's other bonds whole. So an attack by another of the molecules, on another bond or on a capping group may be faster. Most of that search ran on a quicker network that we taught to copy the potential, which then refined the lowest. All structures are closed shells, so no path by way of radicals, or of the solid's own electrons and holes, was searched.", "structures_and_vibrations": "B3LYP-D4 in PySCF, in a C-PCM continuum of water with SMD's radii (but at least 2 Å for metals), then converged the lowest candidates, followed each saddle downhill to both its ends by relaxations in short steps, and gave the vibrations, by differences of its forces. Its basis is def2-SVP on H to F, and def2-TZVP on heavier atoms without the main groups' f functions, with diffuse functions on N, chalcogens and halogens. Every structure, vibration and energy here is from DFT or beyond. ", "energies": "Final energies are single points by PySCF, in the def2-TZVPD basis with density fitting, in SMD's continuum of water at 25 °C, with SMD18's radii for Br and I and at least 2 Å for each metal. Elements past Kr have def2's scalar-relativistic core potentials, and there is no other relativity, no spin–orbit coupling and no counterpoise correction. The second continuum is C-PCM, with 1.2 times the van der Waals radii (1.32 Å for H, and at least 2.4 Å for metals) and no surface tensions. The values in a vacuum are on the same structures. There most ions with two or more negative charges don't bind their last electrons, which only the basis holds in. CCSD(T) is a composite estimate of its basis limit in a vacuum, with ωB97M-V's solvation energy added: Hartree–Fock in quadruple zeta, MP2's correlation extrapolated from triple and quadruple zeta (both by PySCF), and Psi4's DLPNO-CCSD(T) less its local MP2 in triple zeta, with its normal cut-offs, but for a tight one on pairs and looser ones on triples. The bases are jun-cc-pV(n+d)Z for H, B to F and Al to Cl, cc-pwCVnZ for the d block, and aug-cc-pwCVnZ less its highest diffuse shell for the heavier p block, with core potentials from Cu on. The d block's outer cores and the heavier p block's d shells are correlated, and other cores are frozen. On 14 small reactions of ours, the local approximation was 0.014 eV (0.6% of their mean size) from canonical CCSD(T) on average, and at most 0.04 eV (3%), and bound every complex a little too weakly.", "charges_and_bond_orders": "Charges, Wiberg's bond orders (both in intrinsic atomic orbitals) and frontier levels are ωB97M-V's in SMD. Atoms are numbered by their lines in that point's own structure, and angles are in degrees.", "free_energies": "A free energy adds to each method's energy the zero-point and thermal terms of a rigid rotor and harmonic oscillator, with Grimme's free-rotor entropy for soft modes, at 1 mol/L. Each state is the lowest arrangement that was found for it, with no symmetry number or entropy of conformers, so values are for one bond. Changes of conformer and of hydrogen bonds, the moves of protons away from an intermediate's centre or within the reactants' and products' complexes, and a metal's uptake of water are all taken to be fast.", "barriers_and_rates": "The barrier is the largest rise in free energy along the path, from the separate reactants, their complex, or any intermediate that is reached before that rise's top. B3LYP-D4, with estimated thermal terms, judges which minima off the path are so reached. But where such a minimum seemed deep enough to raise the barrier, and its way in lay within about 30 kJ/mol of that top, ωB97M-V at 25 °C settles it for all methods. Every method's barrier is along the path that is lowest by ωB97M-V, which needn't be its own lowest. Rates are Eyring's, with no tunnelling or recrossing. The continuum is that of pure water at 25 °C at every temperature, which is a rough stand-in for a hot or concentrated bath, and its own entropy is counted in the energy. Bringing molecules together costs a gas's entropy here, so a barrier from the separate reactants probably grows too fast with temperature, by roughly 15 kJ/mol in 100 K, and these rates give no reliable activation energy. One sort of minimum off the path doesn't count towards the barrier: one with another of the molecules on its centre, if breaking the named bond from there was found to be clearly easier than returning to the path."}, "known_errors": "These calculations missed their check against measurements, in every method. On 31 measured rates of molecules in water, ωB97M-V's barriers are 13 kJ/mol (17%) off on average, which is over a hundredfold in rate. It orders 49 of 53 clearly different pairs of molecules' rates rightly, but its differences are about as far off as the measured ones are large. Against 19 etch rates of Si, Ge and their compounds, each taken as one site's barrier, it's 27 kJ/mol (30%) off, and orders only 16 of 21 clear pairs rightly, so it doesn't predict selectivities. Its 22 activation energies are 30 kJ/mol (51%) too low on average. No molecule tested an oxidation, fluoride's attack on Si, or any bond of Si or Ge but Si–O, and nothing tested HfO₂, ZrO₂, a low-k film or any III–V compound but AlN. For Si–O bonds, ωB97M-V's barriers are 13 kJ/mol (19%) too high on average for four methylsiloxanes with H₃O⁺ and OH⁻, but 30 (30%) too low against six etch rates of silica. In our own tests, three new searches in place of the one, with an earlier and less thorough way of following them up, moved 102 barriers by 4 kJ/mol (6%) on average, 13 of them by over 10, and by at most 26. Converging and vibrating the structures again in a triple-zeta basis on every atom moved 21 smaller cases' barriers by 1.2 kJ/mol (1.4%) on average, and by at most 4. The forces leave out the grid's response. Adding it, on a finer grid, moved 34 structures' free energies by 0.3 kJ/mol on average (0.4% of a typical barrier), and by at most 3.", "separate_reactants": {"about": "The zero of every level is the cluster alone at 1 mol/L, and the etchant together with its waters at 1 mol/L, each in the continuum. The etchant's waters are arranged as in a further search, for forms with fewer hydrogen bonds, whose softer vibrations lower the free energy. ", "cluster": {"centre": "Si2", "centre's_charge": 1.96, "centre's_neighbours": [{"atoms": "Si2–O6", "group": "O(Si), which leaves", "length_ang": 1.675, "bond_order": 0.67, "charge": -1.05, "hydrogen_bonds_accepted": 0}, {"atoms": "Si2–O1", "group": "OH", "length_ang": 1.617, "bond_order": 0.8, "charge": -0.89, "hydrogen_bonds_accepted": 0, "angle_from_the_leaving_atom": 117}, {"atoms": "Si2–O3", "group": "OH", "length_ang": 1.615, "bond_order": 0.79, "charge": -0.9, "hydrogen_bonds_accepted": 0, "angle_from_the_leaving_atom": 112}, {"atoms": "Si2–O4", "group": "O(Si)", "length_ang": 1.676, "bond_order": 0.67, "charge": -1.05, "hydrogen_bonds_accepted": 0, "angle_from_the_leaving_atom": 89}], "highest_filled_eV": -11.445, "lowest_empty_eV": 0.662}, "etchant_with_its_waters": {"molecules": "HO₂⁻ + 3 H₂O", "highest_filled_eV": -8.871, "imaginary_modes_counted_as_real_per_cm": ["54i"]}}, "mechanism": "associative: the centre takes a new group, and the bond breaks afterwards", "lowest_path_found": [{"point": "the reactants' complex", "molecules": "Si₂H₃O₄⁻ + H₂O₂ + 3 H₂O", "free_energy_at_25_C_kJ_per_mol": {"ωB97M-V": -10.3, "PBE0-D3(BJ)": -15.2, "r²SCAN-D4": -17.0, "LC-ωPBE-D3(BJ)": -5.8, "CCSD(T)": -8.0, "ωB97M-V in C-PCM": -19.5}, "energy_without_thermal_terms_by_ωB97M-V_kJ_per_mol": -95.5, "centre": "Si2", "centre's_charge": 1.86, "centre's_neighbours": [{"atoms": "Si2–O6", "group": "O(Si), which leaves", "length_ang": 1.719, "bond_order": 0.58, "charge": -1.04, "hydrogen_bonds_accepted": 1}, {"atoms": "Si2–O1", "group": "OH", "length_ang": 1.638, "bond_order": 0.75, "charge": -0.93, "hydrogen_bonds_accepted": 0, "angle_from_the_leaving_atom": 110}, {"atoms": "Si2–O3", "group": "O", "length_ang": 1.571, "bond_order": 1.02, "charge": -1.06, "hydrogen_bonds_accepted": 2, "angle_from_the_leaving_atom": 116}, {"atoms": "Si2–O4", "group": "O(Si)", "length_ang": 1.698, "bond_order": 0.64, "charge": -1.06, "hydrogen_bonds_accepted": 0, "angle_from_the_leaving_atom": 87}]}, {"point": "saddle 1", "what": "Between the two ends of its descents, Si2–O7 forms.", "unstable_mode_per_cm": "100i", "that_mode_mostly_changes": ["Si2–O7"], "free_energy_at_25_C_kJ_per_mol": {"ωB97M-V": 25.1, "PBE0-D3(BJ)": 22.6, "r²SCAN-D4": 14.4, "LC-ωPBE-D3(BJ)": 30.0, "CCSD(T)": 31.5, "ωB97M-V in C-PCM": 16.3}, "energy_without_thermal_terms_by_ωB97M-V_kJ_per_mol": -53.2, "centre": "Si2", "centre's_charge": 1.89, "centre's_neighbours": [{"atoms": "Si2–O6", "group": "O(Si), which leaves", "length_ang": 1.697, "bond_order": 0.64, "charge": -1.03, "hydrogen_bonds_accepted": 1}, {"atoms": "Si2–O1", "group": "OH", "length_ang": 1.613, "bond_order": 0.82, "charge": -0.92, "hydrogen_bonds_accepted": 0, "angle_from_the_leaving_atom": 118}, {"atoms": "Si2–O3", "group": "OH", "length_ang": 1.613, "bond_order": 0.81, "charge": -0.93, "hydrogen_bonds_accepted": 0, "angle_from_the_leaving_atom": 117}, {"atoms": "Si2–O4", "group": "O(Si)", "length_ang": 1.71, "bond_order": 0.62, "charge": -1.06, "hydrogen_bonds_accepted": 0, "angle_from_the_leaving_atom": 87}, {"atoms": "Si2–O7", "group": "O(O)", "length_ang": 2.772, "bond_order": 0.09, "charge": -0.56, "hydrogen_bonds_accepted": 2, "angle_from_the_leaving_atom": 73}]}, {"point": "intermediate 1", "what": "an adduct", "molecules": "Si₂H₅O₆⁻ + 3 H₂O", "free_energy_at_25_C_kJ_per_mol": {"ωB97M-V": -37.1, "PBE0-D3(BJ)": -31.6, "r²SCAN-D4": -38.6, "LC-ωPBE-D3(BJ)": -30.1, "CCSD(T)": -35.7, "ωB97M-V in C-PCM": -41.0}, "energy_without_thermal_terms_by_ωB97M-V_kJ_per_mol": -123.9, "centre": "Si2", "centre's_charge": 1.85, "centre's_neighbours": [{"atoms": "Si2–O6", "group": "O(Si), which leaves", "length_ang": 1.735, "bond_order": 0.6, "charge": -1.02, "hydrogen_bonds_accepted": 1}, {"atoms": "Si2–O1", "group": "OH", "length_ang": 1.669, "bond_order": 0.72, "charge": -0.91, "hydrogen_bonds_accepted": 0, "angle_from_the_leaving_atom": 123}, {"atoms": "Si2–O3", "group": "OH", "length_ang": 1.681, "bond_order": 0.67, "charge": -0.88, "hydrogen_bonds_accepted": 1, "angle_from_the_leaving_atom": 119}, {"atoms": "Si2–O4", "group": "O(Si)", "length_ang": 1.87, "bond_order": 0.47, "charge": -1.09, "hydrogen_bonds_accepted": 0, "angle_from_the_leaving_atom": 81}, {"atoms": "Si2–O7", "group": "O(O)", "length_ang": 1.748, "bond_order": 0.56, "charge": -0.59, "hydrogen_bonds_accepted": 0, "angle_from_the_leaving_atom": 87}]}, {"point": "saddle 2", "what": "Between the two ends of its descents, Si2–O6 breaks.", "unstable_mode_per_cm": "167i", "that_mode_mostly_changes": ["Si2–O6"], "free_energy_at_25_C_kJ_per_mol": {"ωB97M-V": -32.1, "PBE0-D3(BJ)": -26.5, "r²SCAN-D4": -33.6, "LC-ωPBE-D3(BJ)": -25.1, "CCSD(T)": -31.6, "ωB97M-V in C-PCM": -39.5}, "energy_without_thermal_terms_by_ωB97M-V_kJ_per_mol": -108.6, "centre": "Si2", "centre's_charge": 1.86, "centre's_neighbours": [{"atoms": "Si2–O6", "group": "O(Si), which leaves", "length_ang": 2.16, "bond_order": 0.29, "charge": -1.07, "hydrogen_bonds_accepted": 1}, {"atoms": "Si2–O1", "group": "OH", "length_ang": 1.653, "bond_order": 0.72, "charge": -0.89, "hydrogen_bonds_accepted": 1, "angle_from_the_leaving_atom": 89}, {"atoms": "Si2–O3", "group": "OH", "length_ang": 1.653, "bond_order": 0.74, "charge": -0.91, "hydrogen_bonds_accepted": 0, "angle_from_the_leaving_atom": 86}, {"atoms": "Si2–O4", "group": "O(Si)", "length_ang": 1.682, "bond_order": 0.66, "charge": -1.02, "hydrogen_bonds_accepted": 1, "angle_from_the_leaving_atom": 77}, {"atoms": "Si2–O8", "group": "O(O)", "length_ang": 1.722, "bond_order": 0.59, "charge": -0.58, "hydrogen_bonds_accepted": 0, "angle_from_the_leaving_atom": 168}]}, {"point": "the products' complex", "molecules": "Si₂H₅O₆⁻ + 3 H₂O", "free_energy_at_25_C_kJ_per_mol": {"ωB97M-V": -80.0, "PBE0-D3(BJ)": -84.1, "r²SCAN-D4": -92.8, "LC-ωPBE-D3(BJ)": -75.4, "CCSD(T)": -79.7, "ωB97M-V in C-PCM": -91.3}, "energy_without_thermal_terms_by_ωB97M-V_kJ_per_mol": -156.8, "centre": "Si2", "centre's_charge": 1.94, "centre's_neighbours": [{"atoms": "Si2–O6", "group": "O(Si), which leaves", "length_ang": 3.764, "bond_order": 0, "charge": -1.07, "hydrogen_bonds_accepted": 2}, {"atoms": "Si2–O1", "group": "OH", "length_ang": 1.618, "bond_order": 0.79, "charge": -0.95, "hydrogen_bonds_accepted": 0}, {"atoms": "Si2–O3", "group": "OH", "length_ang": 1.635, "bond_order": 0.75, "charge": -0.91, "hydrogen_bonds_accepted": 0}, {"atoms": "Si2–O4", "group": "O(Si)", "length_ang": 1.609, "bond_order": 0.76, "charge": -1.03, "hydrogen_bonds_accepted": 0}, {"atoms": "Si2–O7", "group": "O(O)", "length_ang": 1.678, "bond_order": 0.65, "charge": -0.59, "hydrogen_bonds_accepted": 0}]}], "barrier": {"at_25_C_kJ_per_mol": {"ωB97M-V": 35.4, "PBE0-D3(BJ)": 37.8, "r²SCAN-D4": 31.4, "LC-ωPBE-D3(BJ)": 35.9, "CCSD(T)": 39.5, "ωB97M-V in C-PCM": 35.8}, "range_over_the_methods_kJ_per_mol": 8.1, "that_range_as_percent_of_ωB97M-V's_barrier": 23, "by_ωB97M-V_it_runs": "from the reactants' complex to saddle 1", "its_parts_by_ωB97M-V_kJ_per_mol": {"energy_in_a_vacuum": 62.9, "the_continuum": -20.6, "zero_point_energy": -8.2, "thermal_enthalpy": -1.6, "minus_T_times_entropy": 3.0}, "the_same_rise_by_the_structures'_B3LYP-D4_kJ_per_mol": 36.5}, "rates": [{"celsius": 25, "barrier_by_ωB97M-V_kJ_per_mol": 35.4, "log10_of_the_rate_per_second_with_1_mol_per_L_of_etchant": {"ωB97M-V": 6.6, "PBE0-D3(BJ)": 6.2, "r²SCAN-D4": 7.3, "LC-ωPBE-D3(BJ)": 6.5, "CCSD(T)": 5.9, "ωB97M-V in C-PCM": 6.5}, "log10_of_the_dilute_rate_constant_from_the_separate_reactants_by_ωB97M-V_L_per_mol_s": 8.4}, {"celsius": 80, "barrier_by_ωB97M-V_kJ_per_mol": 37.6, "log10_of_the_rate_per_second_with_1_mol_per_L_of_etchant": {"ωB97M-V": 7.3, "PBE0-D3(BJ)": 7.2, "r²SCAN-D4": 8.2, "LC-ωPBE-D3(BJ)": 6.6, "CCSD(T)": 6.4, "ωB97M-V in C-PCM": 7.5}}], "other_minima": [{"point": "intermediate 2", "what": "an adduct", "molecules": "Si₂H₅O₅⁻ + H₂O₂ + 2 H₂O", "free_energy_at_25_C_kJ_per_mol": {"ωB97M-V": -36.7, "PBE0-D3(BJ)": -34.5, "r²SCAN-D4": -39.5, "LC-ωPBE-D3(BJ)": -30.8, "CCSD(T)": -33.9, "ωB97M-V in C-PCM": -43.1}, "energy_without_thermal_terms_by_ωB97M-V_kJ_per_mol": -128.0, "centre": "Si2", "centre's_charge": 1.86, "centre's_neighbours": [{"atoms": "Si2–O6", "group": "O(Si), which leaves", "length_ang": 1.888, "bond_order": 0.44, "charge": -1.02, "hydrogen_bonds_accepted": 1}, {"atoms": "Si2–O1", "group": "OH", "length_ang": 1.689, "bond_order": 0.66, "charge": -0.89, "hydrogen_bonds_accepted": 1, "angle_from_the_leaving_atom": 89}, {"atoms": "Si2–O3", "group": "OH", "length_ang": 1.725, "bond_order": 0.63, "charge": -0.95, "hydrogen_bonds_accepted": 0, "angle_from_the_leaving_atom": 174}, {"atoms": "Si2–O4", "group": "O(Si)", "length_ang": 1.725, "bond_order": 0.63, "charge": -1.06, "hydrogen_bonds_accepted": 0, "angle_from_the_leaving_atom": 80}, {"atoms": "Si2–O11", "group": "OH", "length_ang": 1.684, "bond_order": 0.67, "charge": -0.88, "hydrogen_bonds_accepted": 1, "angle_from_the_leaving_atom": 88}]}], "ways_into_side_wells": [{"from": "the reactants' complex", "to": "intermediate 2", "point": "saddle 3", "what": "Between the two ends of its descents, Si2–O11 forms and H22 moves from O11 to O8.", "unstable_mode_per_cm": "112i", "that_mode_mostly_changes": ["Si2–O11"], "free_energy_at_25_C_kJ_per_mol": {"ωB97M-V": 17.6, "PBE0-D3(BJ)": 19.0, "r²SCAN-D4": 11.9, "LC-ωPBE-D3(BJ)": 24.3, "CCSD(T)": 23.0, "ωB97M-V in C-PCM": 12.8}, "energy_without_thermal_terms_by_ωB97M-V_kJ_per_mol": -56.1, "centre": "Si2", "centre's_charge": 1.87, "centre's_neighbours": [{"atoms": "Si2–O6", "group": "O(Si), which leaves", "length_ang": 1.73, "bond_order": 0.6, "charge": -1.07, "hydrogen_bonds_accepted": 0}, {"atoms": "Si2–O1", "group": "OH", "length_ang": 1.626, "bond_order": 0.78, "charge": -0.93, "hydrogen_bonds_accepted": 0, "angle_from_the_leaving_atom": 103}, {"atoms": "Si2–O3", "group": "OH", "length_ang": 1.62, "bond_order": 0.81, "charge": -0.94, "hydrogen_bonds_accepted": 0, "angle_from_the_leaving_atom": 104}, {"atoms": "Si2–O4", "group": "O(Si)", "length_ang": 1.702, "bond_order": 0.64, "charge": -1.06, "hydrogen_bonds_accepted": 0, "angle_from_the_leaving_atom": 86}, {"atoms": "Si2–O11", "group": "OH₂", "length_ang": 2.408, "bond_order": 0.17, "charge": -0.77, "hydrogen_bonds_accepted": 0, "angle_from_the_leaving_atom": 165}], "other_imaginary_modes_counted_as_real_per_cm": ["2i"]}], "net_reaction": {"about": "That bond's reaction with the neutral reagent, between separate molecules in the continuum with no explicit water, each at 1 mol/L but for water, which is pure. Against eight measured equilibria, ωB97M-V's net reactions are 28 kJ/mol (109%) too favourable for the four in which HF replaces a borate's OH, and 6 (47%) off on average for the rest.", "smiles": "OO + O[Si]1(O)O[SiH2]O1 >> OO[Si](O)(O)O[SiH2]O", "free_energy_at_25_C_kJ_per_mol": {"ωB97M-V": -55.4, "PBE0-D3(BJ)": -53.8, "r²SCAN-D4": -62.5, "LC-ωPBE-D3(BJ)": -50.7, "CCSD(T)": -57.5, "ωB97M-V in C-PCM": -60.3}, "energy_without_thermal_terms_by_ωB97M-V_kJ_per_mol": -99.0}, "other_saddles_or_held_points": {"about": "These are the structures' own B3LYP-D4 energies, with no thermal terms, above the reactants' complex. None is on the paths above.", "list": [{"between": ["the reactants' complex", "an adduct"], "is_a_saddle": true, "energy_kJ_per_mol": 38.8, "changing_bonds_ang": ["Si–O 2.41"]}, {"between": ["intermediate 1", "an adduct"], "is_a_saddle": true, "energy_kJ_per_mol": 56.8, "changing_bonds_ang": ["O–H 1.31", "O–H 1.04", "O–H 1.44", "O–H 1.05", "O–H 1.06", "O–H 1.12", "O–H 1.50", "O–H 1.46"]}, {"between": ["intermediate 1", "an adduct"], "is_a_saddle": true, "energy_kJ_per_mol": 60.0, "changing_bonds_ang": ["O–H 1.36", "O–H 1.09", "O–H 1.38", "O–H 1.10"]}, {"between": ["the reactants' complex", "an adduct"], "is_a_saddle": true, "energy_kJ_per_mol": 63.3, "changing_bonds_ang": ["Si–O 1.92", "O–H 1.25", "O–H 1.18"]}, {"between": ["the reactants' complex", "the products' complex"], "is_a_saddle": true, "energy_kJ_per_mol": 67.0, "changing_bonds_ang": ["O–H 1.54", "Si–O 2.24", "O–H 1.55", "O–H 1.03", "O–H 1.05", "O–H 1.48", "O–H 1.03"]}]}, "starts_in_the_search": 8902, "doubts": ["Some of these results are doubtful; see the notes after them."], "series": ["Si(OH)₂ in a ring of O and SiH₂, in which what changes is the ring's size", "Si(OH)₂–O in the ring Si(OH)₂O(SiH₂O) with each etchant"], "structures_ang": {"the separate cluster": ["O -1.271 0.825 1.403", "Si -0.154 -0.084 0.666", "O 0.462 -1.103 1.757", "O 0.996 0.753 -0.220", "Si 0.536 -0.027 -1.648", "O -0.622 -0.862 -0.741", "H -1.728 1.535 0.924", "H 0.247 -1.018 2.699", "H -0.051 0.883 -2.644", "H 1.585 -0.902 -2.197"], "the reactants' complex": ["O -0.944 1.929 -1.160", "Si 0.380 0.964 -1.178", "O 1.227 1.024 0.144", "O 1.170 1.162 -2.668", "Si 0.757 -0.384 -3.173", "O -0.045 -0.611 -1.718", "O -1.422 2.016 1.563", "O -0.102 2.032 2.151", "O 1.893 -1.152 1.500", "O -2.213 -0.503 1.882", "O -0.501 -2.164 0.560", "H -1.252 2.118 -0.242", "H 0.472 1.662 1.399", "H 1.919 -1.275 -3.351", "H -0.136 -0.398 -4.346", "H 2.678 -1.552 1.099", "H -0.433 -1.764 -0.333", "H 1.711 -0.327 0.960", "H -2.207 -0.790 2.808", "H -1.591 -1.123 1.414", "H -1.732 1.075 1.725", "H 0.372 -1.940 0.965"], "saddle 1": ["O 1.017 -1.161 -1.941", "Si 1.161 -0.064 -0.766", "O 0.402 1.320 -1.093", "O 2.841 0.187 -0.576", "Si 2.814 -0.350 1.006", "O 1.156 -0.599 0.844", "O -1.431 -0.844 -0.169", "O -1.193 -1.994 0.704", "O -1.484 -1.847 -2.502", "O -2.180 0.937 1.526", "O -0.391 2.827 0.926", "H 0.106 -1.418 -2.265", "H 0.158 1.931 -0.337", "H 3.145 0.688 1.998", "H 3.569 -1.596 1.231", "H -0.296 -1.779 1.034", "H -1.599 -1.444 -1.561", "H -1.942 -1.242 -3.104", "H -3.101 1.169 1.340", "H -1.922 0.232 0.826", "H -1.089 2.182 1.235", "H 0.260 2.864 1.644"], "intermediate 1": ["O 1.301 -1.366 2.265", "Si 0.888 -0.648 0.815", "O 0.879 1.032 0.749", "O 2.649 -0.730 0.191", "Si 2.212 -1.579 -1.134", "O 0.612 -1.552 -0.639", "O -0.832 -0.775 1.100", "O -1.243 -0.105 2.321", "O -2.832 1.759 1.129", "O -1.390 -0.522 -2.226", "O -1.105 1.956 -0.969", "H 2.256 -1.492 2.359", "H 1.750 1.402 0.544", "H 2.404 -0.888 -2.431", "H 2.754 -2.955 -1.215", "H -1.831 0.610 1.957", "H -2.270 1.900 0.322", "H -2.846 2.618 1.579", "H -1.061 -0.555 -3.137", "H -0.688 -0.960 -1.687", "H -0.349 1.708 -0.390", "H -1.259 1.141 -1.502"], "saddle 2": ["O -1.086 -0.119 0.613", "Si -0.020 -0.019 -0.646", "O -0.638 0.307 -2.144", "O 1.605 0.262 -0.316", "Si 1.647 1.929 -0.091", "O 0.066 2.121 -0.363", "O -0.936 -2.424 -1.243", "O 0.263 -1.704 -0.858", "O -1.795 2.423 1.445", "O 3.605 -1.638 -0.169", "O -1.793 -2.639 1.353", "H -1.306 -2.687 -0.361", "H -0.807 1.252 -2.275", "H 2.115 2.252 1.278", "H 2.557 2.556 -1.080", "H -1.085 2.512 0.745", "H -2.605 2.764 1.037", "H -1.456 0.718 0.978", "H 2.875 -0.981 -0.230", "H 3.185 -2.483 -0.388", "H -2.753 -2.734 1.443", "H -1.635 -1.668 1.273"], "the products' complex": ["O 1.129 -2.007 -1.041", "Si 0.538 -0.668 -1.732", "O 0.610 -0.803 -3.360", "O -1.001 -0.335 -1.401", "Si -2.150 -0.018 -0.232", "O -1.583 0.845 0.985", "O 1.553 0.544 -1.169", "O 1.154 1.836 -1.711", "O 0.036 2.798 0.465", "O 1.468 -2.130 1.570", "O -0.086 -0.303 2.777", "H 1.255 -2.046 -0.045", "H 1.462 -1.032 -3.762", "H -3.239 0.671 -0.980", "H -2.650 -1.354 0.205", "H 0.726 2.262 -0.900", "H -0.638 2.065 0.679", "H -0.490 3.596 0.302", "H 2.380 -1.892 1.798", "H 0.898 -1.454 2.032", "H -0.679 -0.707 3.427", "H -0.694 0.132 2.091"], "intermediate 2": ["O -0.590 0.819 1.461", "Si 0.699 -0.261 1.303", "O 0.578 -0.939 2.884", "O 2.302 0.329 1.551", "Si 2.535 0.959 0.028", "O 1.038 0.460 -0.409", "O -1.154 1.567 -2.484", "O -0.282 0.424 -2.636", "O -1.552 -1.838 -1.467", "O -2.603 0.580 -0.426", "O 0.347 -1.731 0.562", "H -1.022 0.739 2.325", "H 1.062 -0.451 3.564", "H 2.730 2.427 0.034", "H 3.650 0.312 -0.701", "H 0.274 0.451 -1.788", "H -0.884 -1.873 -0.742", "H -1.170 -1.173 -2.078", "H -1.922 0.712 0.275", "H -2.455 -0.349 -0.710", "H -1.769 1.273 -1.752", "H 0.184 -2.438 1.205"], "saddle 3": ["O 0.949 0.317 2.066", "Si 0.642 -0.994 1.154", "O -0.788 -1.057 0.395", "O 1.968 -1.854 0.521", "Si 1.833 -3.071 1.670", "O 0.536 -2.264 2.325", "O -1.684 1.923 -0.770", "O -1.207 0.714 -1.432", "O 0.141 2.706 1.123", "O -2.025 0.865 -3.941", "O 1.280 0.443 -0.670", "H 0.706 1.211 1.705", "H -1.015 -0.365 -0.321", "H 1.500 -4.386 1.088", "H 3.006 -3.162 2.562", "H -0.341 3.189 1.811", "H 1.752 -0.119 -1.302", "H -0.547 2.451 0.458", "H -1.738 0.798 -2.981", "H -2.846 0.354 -3.991", "H -2.523 1.642 -0.365", "H 0.400 0.659 -1.106"]}, "notes_on_the_results": {"doubts": ["A side branch leads to intermediate 2, with another of the molecules bound to the centre. By our calculation of a like case, in which that molecule is the etchant, breaking the named bond from there, or one like it, is easier than returning to the path. That rival reaction may well be the main one, and the barrier leaves its branch out."]}, "run_times": ["search by a learned potential (OrbMol-v2) plus a model of solvation, 4 runs (12 to 22 atoms): 128 to 1,198 s each on 16 vCPUs (AMD EPYC).", "convergence of saddles, with the descents to their ends, by B3LYP-D4 in C-PCM water, in PySCF, 8 runs (22 atoms): 292 to 625 s each on 8 vCPUs (AMD EPYC, Intel Xeon).", "relaxation of the lowest candidates by B3LYP-D4 in C-PCM water, in PySCF, 4 runs (22 atoms): 211 to 379 s each on 8 vCPUs (AMD EPYC, Intel Xeon).", "vibrations by B3LYP-D4 in C-PCM water, in PySCF, 8 runs (14 to 22 atoms): 166 to 541 s each on 16 vCPUs (AMD EPYC, Intel Xeon).", "def2-TZVPD single points in PySCF, in four functionals in SMD water, and in ωB97M-V also in C-PCM and a vacuum, 17 runs (4 to 22 atoms): 22 to 1,013 s each on 4 vCPUs (AMD EPYC, Intel Xeon).", "search by a learned potential (OrbMol-v2) plus a model of solvation, 2 runs (4 to 10 atoms): 60 to 257 s each on 4 vCPUs (AMD EPYC).", "relaxation of the lowest candidates by B3LYP-D4 in C-PCM water, in PySCF, 5 runs (4 to 14 atoms): 19 to 202 s each on 4 vCPUs (AMD EPYC).", "vibrations by B3LYP-D4 in C-PCM water, in PySCF, 4 runs (4 to 12 atoms): 13 to 170 s each on 4 vCPUs (AMD EPYC).", "search by a learned potential (OrbMol-v2) plus a model of solvation, with no result as it stopped with an error: 42 s on 16 vCPUs (Intel Xeon)."]}